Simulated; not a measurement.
{"formula": "La4CoCu2", "space_group": "C2/m", "property": "Bader charges", "method": {"name": "r²SCAN, with Bader's analysis of the density", "program": "our DFT code", "known_error": "In our tests on over 100 crystals, our DFT code's and VASP's mean charges of an element differed by 0.01 e in the median, and by about 0.3 e at most, in perchlorates, where our DFT code's match a calculation with all the electrons."}, "notes": ["A Bader charge is not an oxidation state: in a salt it's usually smaller, and in an alloy it also counts how the atoms share the space.", "Our own script averages the atoms' charges, and gives any maximum of the density on a bond between two like atoms of a non-metal or metalloid to those atoms.", "The remaining notes are on the crystal's structure and ground state.", "r²SCAN puts the magnetic metals Cr, Fe and Co too low in energy beside many of their compounds, so one that has been made can seem unstable, most of all where that element is among its competing phases.", "r²SCAN can give a metal moments that are too large, or that the real one lacks, and can choose the wrong order."], "caution": "Some of these results are doubtful; see the notes after them.", "structure": {"cell": {"a": 14.185, "b": 4.399, "c": 6.255, "beta": 101.58}, "sites": [["La", "4i", 0.1494, 0, 0.8114], ["La", "4i", 0.4175, 0, 0.73], ["Co", "2a", 0, 0, 0], ["Cu", "4i", 0.237, 0, 0.388]], "relaxed_in": "r²SCAN", "starting_structure": "a calculated one from the Alexandria database"}, "values": {"mean_charges_e": null}, "ground_state": {"method": "r²SCAN", "program": "our DFT code", "energy_above_hull_meV_per_atom": 86, "magnetic_order": "ferromagnetic", "kind_of_order_is_decided_in_this_method": false}, "notes_on_the_results": {"notes": ["A run for this analysis departs from the ground state's: a moment differs by 0.23 μB. So one of the two isn't converged, or they are in different states. For that reason its figures, which follow, don't count as the crystal's values.", "Bader charges, in e, as each element's mean: La +0.89, Co −1.50 and Cu −1.02.", "The atoms' regions have mean volumes, in Å³, of: La 29.9, Co 24.7 and Cu 23.5."]}, "run_times": {"this_property": ["Our DFT code, r²SCAN single point with Bader charges, 2 runs (7 atoms, 512 k-points, spin-polarised): 94 s to 2.5 min each on 16 vCPUs (AMD EPYC)."]}}